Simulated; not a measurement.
{"formula": "CaTeO3", "space_group": "P2_1", "property": "dielectric response", "method": {"name": "r²SCAN perturbation theory, at 0 K", "program": "dft", "known_error": "In our tests against measurements, in r²SCAN, electronic permittivities of main-group and closed-shell compounds were typically 4% too high (65 crystals), and static ones under 20 were 4% off (85, mostly measured at room temperature)."}, "notes": ["The indices and the reflectance, at normal incidence, hold well below the gap and above the vibrations, and the polarisability is by Clausius and Mossotti's relation. A single permittivity is a mean over directions, and the single index and the reflectance follow from the mean electronic permittivity. The principal indices are listed lowest first, and the birefringence is their spread.", "Tensors have x along a and y in the plane of a and b, and a Born tensor is that of the atom at its site's listed position, with a row for each direction of the field. An element's sites are numbered in the structure's order.", "The listed frequencies are harmonic, at Γ and transverse, with each degenerate set given once. Stability away from Γ wasn't calculated.", "The static permittivity is for a cell that keeps its shape, so it leaves out any part from a piezoelectric strain.", "The values leave out spin–orbit coupling.", "The remaining notes are on the crystal's structure and ground state.", "A real form can lie above another if it is made at high pressure or temperature. DFT can also misrank two forms, as r²SCAN puts rutile above anatase, and hcp Co above bcc.", "The gap in r²SCAN is typically 20 to 30% too narrow, by our tests."], "caution": "The crystal's structure or ground state is in some doubt; see the notes after the results.", "values": {"static_permittivity": 9.37, "electronic_permittivity": 3.28, "ionic_permittivity": 6.09, "refractive_index": 1.81, "principal_refractive_indices": [1.769, 1.825, 1.841], "birefringence": 0.071, "reflectance_below_the_gap": 0.083, "electronic_polarisability_Å3_per_formula_unit": 8.86, "static_permittivity_tensor": [[8.34, 0, -0.66], [0, 10.8, 0], [-0.66, 0, 8.95]], "electronic_permittivity_tensor": [[3.16, 0, -0.07], [0, 3.39, 0], [-0.07, 0, 3.3]], "born_charges_e": [{"site": "Ca1", "mean": 2.4, "tensor": [[2.31, 0.09, -0.03], [-0.02, 2.36, -0.01], [0.49, -0.22, 2.54]]}, {"site": "Ca2", "mean": 2.57, "tensor": [[2.65, 0.15, 0.05], [-0.09, 2.55, 0.18], [-0.22, 0.05, 2.5]]}, {"site": "Ca3", "mean": 2.59, "tensor": [[2.28, -0.18, -0.13], [0, 2.94, 0.08], [-0.22, -0.2, 2.54]]}, {"site": "Te1", "mean": 2.99, "tensor": [[2.38, 0.06, -0.75], [0.18, 3.6, 0.47], [-0.5, 0.82, 2.99]]}, {"site": "Te2", "mean": 2.53, "tensor": [[2.18, -0.01, -0.54], [-0.07, 2.59, 0.18], [-0.76, -0.05, 2.8]]}, {"site": "Te3", "mean": 2.82, "tensor": [[2.41, -0.31, 0.48], [-0.21, 2.94, -0.27], [0.34, -0.28, 3.11]]}, {"site": "O1", "mean": -1.77, "tensor": [[-2.28, -0.32, 0.36], [-0.54, -1.57, -0.04], [0.65, 0.01, -1.46]]}, {"site": "O2", "mean": -1.65, "tensor": [[-1.81, -0.45, 0.13], [-0.58, -1.77, -0.13], [-0.19, -0.23, -1.37]]}, {"site": "O3", "mean": -1.79, "tensor": [[-1.26, -0.01, 0.14], [0.31, -2.14, 0.62], [-0.21, 0.22, -1.96]]}, {"site": "O4", "mean": -1.74, "tensor": [[-1.7, 0.44, 0.02], [1.08, -2.11, -0.08], [0.37, -0.23, -1.41]]}, {"site": "O5", "mean": -1.74, "tensor": [[-1.67, -0.38, -0.01], [-0.89, -1.96, 0.22], [0.48, 0.48, -1.58]]}, {"site": "O6", "mean": -1.84, "tensor": [[-1.24, 0.44, 0.48], [0.02, -2.23, -0.97], [0.01, -0.67, -2.05]]}, {"site": "O7", "mean": -1.81, "tensor": [[-1.53, 0.48, 0.23], [0.8, -2.44, -0.46], [0.14, -0.17, -1.47]]}, {"site": "O8", "mean": -1.83, "tensor": [[-1.12, 0.19, 0.41], [0.2, -1.43, -0.46], [-0.14, -0.48, -2.93]]}, {"site": "O9", "mean": -1.74, "tensor": [[-1.62, 0.23, -0.85], [0.02, -1.34, 0.38], [-0.25, 0.3, -2.27]]}], "infrared_active_frequencies_cm-1": [48, 59, 62, 62, 68, 69, 78, 80, 83, 83, 93, 104, 105, 108, 111, 113, 119, 121, 130, 138, 139, 142, 149, 151, 161, 171, 173, 175, 179, 180, 183, 193, 200, 209, 209, 214, 215, 217, 219, 228, 228, 238, 240, 256, 258, 260, 274, 274, 280, 291, 298, 307, 308, 329, 333, 342, 350, 353, 356, 373, 374, 383, 390, 393, 409, 418, 422, 440, 447, 678, 685, 689, 690, 698, 698, 700, 714, 731, 732, 751, 754, 770, 773, 785, 793, 799, 803], "permittivity_that_each_adds": [0.34, 0.09, 0.11, 0.1, 0.08, 0.01, 0.02, 0.21, 0.1, 0.14, 0.1, 0.01, 0.01, 0.07, 0.04, 0.11, 0.24, 0.13, 0.09, 0.07, 0.28, 0.1, 0.12, 0.6, 0.0, 0.04, 0.0, 0.01, 0.13, 0.06, 0.02, 0.01, 0.01, 0.1, 0.11, 0.07, 0.0, 0.07, 0.11, 0.02, 0.03, 0.01, 0.01, 0.04, 0.08, 0.0, 0.04, 0.08, 0.14, 0.0, 0.08, 0.1, 0.2, 0.15, 0.03, 0.0, 0.02, 0.19, 0.02, 0.08, 0.02, 0.03, 0.08, 0.0, 0.02, 0.0, 0.08, 0.0, 0.02, 0.04, 0.01, 0.08, 0.12, 0.02, 0.07, 0.01, 0.05, 0.1, 0.0, 0.01, 0.01, 0.01, 0.0, 0.02, 0.01, 0.0, 0.0], "other_optical_frequencies_cm-1": [], "highest_polar_longitudinal_frequency_cm-1": 805}, "measured": ["Measured on CaTeO3 (phase not stated): static permittivity 17.4 (ceramic, at 10 GHz)."], "structure": {"cell": {"a": 8.517, "b": 5.684, "c": 11.34, "beta": 110.09}, "sites": [["Ca", "2a", 0.0021, 0, 0.132], ["Ca", "2a", 0.0216, 0.9279, 0.6171], ["Ca", "2a", 0.297, 0.9829, 0.9474], ["Te", "2a", 0.2542, 0.4926, 0.1704], ["Te", "2a", 0.3069, 0.9059, 0.4728], ["Te", "2a", 0.3304, 0.4217, 0.7529], ["O", "2a", 0.0749, 0.395, 0.217], ["O", "2a", 0.1527, 0.2334, 0.7575], ["O", "2a", 0.1531, 0.726, 0.0513], ["O", "2a", 0.1719, 0.1454, 0.4952], ["O", "2a", 0.1821, 0.6733, 0.5157], ["O", "2a", 0.2061, 0.2572, 0.0474], ["O", "2a", 0.2372, 0.6952, 0.7944], ["O", "2a", 0.2397, 0.8764, 0.2997], ["O", "2a", 0.4701, 0.3127, 0.9104]], "relaxed_in": "r²SCAN", "starting_structure": "a calculated one from the Materials Project"}, "ground_state": {"method": "r²SCAN", "program": "dft", "energy_above_hull_meV_per_atom": 16, "magnetic_order": "none"}, "notes_on_the_results": {"notes": ["Of the 6.09 that the ions add to the mean permittivity, 0.60 comes from the vibration at 151 cm⁻¹ (kinetic energy 44% O, 38% Ca and 18% Te). The lowest vibration that adds 0.1 or more is at 48 cm⁻¹ (63% Te, 25% O and 12% Ca), and adds 0.34. The polar vibrations' mean frequency, weighted by what each adds and taken over inverse squares, is 113 cm⁻¹.", "The lowest optical vibration's kinetic energy is 63% Te, 25% O and 12% Ca, and the highest one's 92% O.", "The remaining notes are on the crystal's structure and ground state.", "The crystal lies 16 meV per atom above another structure of this formula, in space group P4_3."]}, "run_times": {"this_property": ["r²SCAN DFPT Γ-point phonons, permittivity and Born charges with their ground state (30 atoms, 24 k-points, further k-points of its own for the field's response): 2.1 min on 16 vCPUs (AMD EPYC)."]}}